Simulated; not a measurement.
{"formula": "Y3IrIn3Ge2", "space_group": "P-62m", "property": "optical response and colour of a metal", "method": {"name": "r²SCAN", "program": "dft", "known_error": "In our tests on 21 metals, its reflectance near 633 nm missed the measured one by 4 percentage points in the median, but by 19 to 28 in copper, TiN and AuAl₂, and in an earlier test by 38 in VN."}, "notes": ["The spectrum is that of independent particles, without local fields or spin–orbit coupling. The free electrons' damping isn't calculated, but taken as 0.1 eV. The transitions between bands are smeared by 0.1 eV, and their lifetimes, which would smooth peaks and dips, are left out.", "A reflectance is a flat surface's at normal incidence, and the colour is that of its mirror reflection in daylight. They and ε are means over polarisations. The film is free-standing and has that mean ε, and the sunlight is AM1.5G. The sphere is far smaller than the wavelength, and a value for a range is a mean over photon energy. The dip is the lowest clear local minimum from 390 to 750 nm, and its place is only rough.", "The lowest plasmon is taken as the first energy at which ε₁ rises through zero with an ε₂ under 2, or under 5 if that zero is sharp. The strongest peak of energy loss can lie far higher. Over 8 eV ε₁ often grazes zero, so the plasmon can be many eV wide, and another zero could have counted. Its energy hasn't been tested against measurement."], "values": {"unscreened_plasma_energy_of_free_electrons_eV": 2.87, "least_unscreened_plasma_energy_over_polarisations_eV": 2.69, "polarisation_of_plasmon_and_onset": "along c", "lowest_plasmon_eV": 13.9, "interband_onset_eV": null, "reflectance_percent": {"450 nm": 52, "550 nm": 51, "633 nm": 52, "650 nm": 52}, "permittivity_at_633_nm": {"ε1": 10, "ε2": 23}, "dip_in_reflectance": {"wavelength_nm": 500, "reflectance_percent": 47}, "interband_ε2": {"0.5 eV": 14, "0.75 eV": 4.4, "1 eV": 6.2, "1.25 eV": 13, "1.5 eV": 19, "2 eV": 22, "3 eV": 20, "5 eV": 8.2}, "colour_CIELAB": {"L*": 76, "a*": 2, "b*": -1, "C*": 3}, "sunlight_absorbed_by_an_opaque_piece_percent": 51, "daylight_through_a_10_nm_film_percent": 20, "width_of_hyperbolic_range_eV": 0.0, "absorption_of_a_small_sphere_in_water_um2_per_um3": {"400 to 700 nm": 9.7, "700 to 1350 nm": 2.5}, "mean_interband_ε2_from_800_to_2500_nm": 10}, "structure": {"cell": {"a": 7.273, "c": 4.321}, "sites": [["Y", "3f", 0.4046, 0, 0], ["Ir", "1a", 0, 0, 0], ["In", "3g", 0.7572, 0, 0.5], ["Ge", "2d", "1/3", "2/3", 0.5]], "relaxed_in": "r²SCAN", "starting_structure": "a calculated one from the Alexandria database"}, "ground_state": {"method": "r²SCAN", "program": "dft", "energy_above_hull_meV_per_atom": 0, "magnetic_order": "none"}, "notes_on_the_results": {"notes": ["The free electrons' plasma energy is 2.87 eV (2.7 across c and 3.2 along c). The plasmon is given for light polarised along c, where the crystal conducts best. That polarisation's ε₁ first rises through zero at 0.73 eV, but with an ε₂ of 5.1 that is too damped to count as a plasmon. The lowest zero that is sharp, or has little loss, is the plasmon at 13.90 eV.", "Up to 8 eV, the mean ε₂ of the transitions between bands has a local peak of 27 at 1.8 eV. For light polarised along c, the ε₂ of the transitions between bands is already over 1 at 0.3 eV, the lowest energy that is looked at, so no onset is given. A clear window, in which it stays under 1 just above the plasmon, is looked for only where the plasmon lies under 5 eV.", "At 633 nm, depending on the polarisation, it reflects 50% across c and 55% along c, a contrast of 5 points.", "Between 0.5 and 5 eV, a small sphere of it in water absorbs with its most prominent peak at 0.68 eV, where its cross-section for each volume is 8.1 μm² per μm³ and ε is −3.6 + 5.9i for the polarisation that absorbs most. By 5 eV that cross-section has risen further, to 63. The sphere's plasmon needs ε₁ near −3.5 and a small ε₂.", "From 2.92 eV to 3.69 eV, ε₁ is negative for one polarisation and positive for another, and that is the widest of several such stretches. But to count as hyperbolic it has to be larger in size than ε₂ in both, and no such range is 0.05 eV wide. Within that stretch it comes nearest at 3.60 eV, where ε is −2.3 + 19i across c and 2.8 + 20i along c."]}, "run_times": {"this_property": ["r²SCAN single point with independent-particle optics (9 atoms, 360 k-points, 138 bands, k·p interpolation between the k-points): 94 s on 4 vCPUs (AMD EPYC)."]}}